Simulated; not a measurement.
{"formula": "CaLaCo2", "space_group": "Amm2", "property": "magnetic ground state among collinear orders", "method": {"name": "r²SCAN", "program": "dft", "known_error": "On metals of V to Ni other than oxides and halides in our tests, it told rightly whether a magnet has a net moment or is an antiferromagnet in 82 of 96, made strong magnets' net moments 14% too large on average, and gave moments to 13 of 22 that have no magnetic order. Its competing phases and elements may have used any of our builds. Put on one zero, their energies agreed within 0.13 meV per atom in nine of ten, but about one magnetic run in fifty ended in another state."}, "notes": ["The moments are spins alone, and a site's is that within a sphere whose radius is about 0.4 of its atom's shortest bond.", "A label such as Co1 counts that element's sites, in the structure's order.", "r²SCAN puts the magnetic metals Cr, Fe and Co too low in energy beside many of their compounds, so one that has been made can seem unstable, most of all where that element is among its competing phases.", "Plain r²SCAN's moments in the antiferromagnetic metals that we tested were about right where the measured ones are large, but 1 to 2 μB too high where those are about 2 μB or less. Plain r²SCAN also gives moments, small or large, to many metals that have no magnetic order."], "caution": "Some of these results are doubtful; see the notes after them.", "values": {"magnetic_order": "antiferromagnetic", "kind_of_order_is_decided_in_this_method": true, "net_moment_μB_per_formula_unit": 0.0, "site_moments_μB": {"Co1": [1.57, -1.57], "Co2": [1.64, -1.64]}, "list_of_orders": [{"order": "the ground state's order (spins opposed in none of the Co1–Co2 pairs at 2.23 Å, all of the Co1–Co1 pairs at 4.35 Å, half of the Co1–Co2 pairs at 5.27 Å and half of the Co1–Co1 pairs at 5.80 Å)", "energy_meV_per_magnetic_atom": -42}, {"order": "spins opposed in none of the Co1–Co2 pairs at 2.23 Å, none of the Co1–Co1 pairs at 4.35 Å, all of the Co1–Co2 pairs at 5.27 Å and all of the Co1–Co1 pairs at 5.80 Å", "energy_meV_per_magnetic_atom": -10.6}, {"order": "parallel spins", "energy_meV_per_magnetic_atom": 0}]}, "structure": {"cell": {"a": 4.003, "b": 4.364, "c": 10.744}, "sites": [["Ca", "2a", 0, 0, 0], ["La", "2b", 0.5, 0, 0.2813], ["Co", "2a", 0, 0, 0.6904], ["Co", "2b", 0.5, 0, 0.5954]], "relaxed_in": "r²SCAN", "starting_structure": "a calculated one from the Alexandria database"}, "ground_state": {"method": "r²SCAN", "program": "dft", "energy_above_hull_meV_per_atom": 154}, "notes_on_the_results": {"notes": ["By their coarse meshes of k-points, the list's energies can be several meV off.", "Spins are parallel out to 4.00 Å, and opposed in all of the Co1–Co1 pairs at 4.36 Å and in all of the Co2–Co2 pairs at 4.36 Å. The spins form alternating (011) layers, 4.0 Å apart.", "This is the lowest state found from 11 collinear starts. The list's distances and energies, per Co, are from rougher runs with fewer k-points, on the structure relaxed from parallel spins. With the two compared states relaxed and with the full k-points, this state lies 45 meV per Co below parallel spins. The list leaves out further states, from +107 up.", "In its magnetic order, a distortion shifts atoms by up to 0.03 Å, which is averaged out in the structure that is given."]}}